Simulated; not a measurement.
{"formula": "Ti6IrSb", "space_group": "Pm-3", "property": "Bader charges", "method": {"name": "r²SCAN, with Bader's analysis of the density", "program": "our DFT code", "known_error": "In our tests on over 100 crystals, our DFT code's and VASP's mean charges of an element differed by 0.01 e in the median, and by about 0.3 e at most, in perchlorates, where our DFT code's match a calculation with all the electrons."}, "notes": ["A Bader charge is not an oxidation state: in a salt it's usually smaller, and in an alloy it also counts how the atoms share the space.", "Our own script averages the atoms' charges, and gives any maximum of the density on a bond between two like atoms of a non-metal or metalloid to those atoms.", "Electrons between the atoms, as in an electride, count as an atom's unless the density has a maximum there.", "The values leave out spin–orbit coupling."], "caution": "The crystal's structure or ground state is in some doubt; see the notes after the results.", "values": {"mean_charges_e": {"Ti": 0.79, "Ir": -3.02, "Sb": -1.71}, "mean_basin_volumes_Å3": {"Ti": 12.7, "Ir": 29.1, "Sb": 27.3}}, "structure": {"cell": {"a": 5.097}, "sites": [["Ti", "6f", 0.2369, 0, 0.5], ["Ir", "1a", 0, 0, 0], ["Sb", "1b", 0.5, 0.5, 0.5]], "relaxed_in": "r²SCAN", "starting_structure": "a calculated one, made by putting other elements into a structure from the Materials Project or the Crystallography Open Database and relaxing it with the learned potential PET-OMat"}, "ground_state": {"method": "r²SCAN", "program": "our DFT code", "energy_above_hull_meV_per_atom": 16, "magnetic_order": "antiferromagnetic", "kind_of_order_is_decided_in_this_method": false}, "notes_on_the_results": {"notes": ["The remaining notes are on the crystal's structure and ground state.", "The magnetic order is undecided, since the lowest states are too close to rank with confidence. Only some starts reach its moments, and DFT often gives such a metal moments that the real one lacks, so this one's may not be real."]}, "run_times": {"this_property": ["Our DFT code, r²SCAN single point with Bader charges (16 atoms, 432 k-points, spin-polarised): 64 s on 16 vCPUs (AMD EPYC)."]}}